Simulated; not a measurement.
{"formula": "Li2YInS4", "space_group": "P2/m", "property": "effective masses", "method": {"name": "r²SCAN without spin–orbit coupling or phonons, as the bare bands' conductivity masses, averaged over each edge's carriers at 300 K", "program": "The DFT code and BoltzTraP2 26.3.1", "known_error": "In our tests against HSE06 with spin–orbit coupling, r²SCAN's mean masses were 8% off for the electrons of 12 semiconductors and 13% off for the holes of nine, which were mostly too light."}, "notes": ["A carrier's mass is the harmonic mean over directions.", "The distance to the next band is the least at one k-point, among the states within 0.1 eV of the edge.", "Coordinates of k are in the reciprocal axes of the conventional cell.", "The remaining notes are on the crystal's structure and ground state.", "The gap in r²SCAN is typically 20 to 30% too narrow, by our tests."], "values": {"electron_mass_mₑ": 0.49, "electron_masses_by_direction_mₑ": {"at 5° from c": 0.29, "along b": 0.49, "at 5° from the normal to the bc plane": 1.7}, "electron_density_of_states_mass_mₑ": 0.59, "effective_density_of_conduction_states_at_300_K_per_cm3": 1.1e+19, "conduction_bottom_at": "zone-boundary point k = (0.5, 0.5, −0.5)", "distance_to_the_next_conduction_band_eV": 1.56, "hole_mass_mₑ": 1.0, "hole_masses_by_direction_mₑ": {"at 19° from the normal to the bc plane": 0.61, "at 19° from c": 1.5, "along b": 1.7}, "hole_density_of_states_mass_mₑ": 2.2, "effective_density_of_valence_states_at_300_K_per_cm3": 8.4e+19, "valence_top_at": "near k = (0, 0.1, 0)", "distance_to_the_next_valence_band_eV": 0.01}, "structure": {"cell": {"a": 6.586, "b": 3.831, "c": 6.604, "beta": 109.58}, "sites": [["Li", "1a", 0, 0, 0], ["Li", "1f", 0, 0.5, 0.5], ["Y", "1e", 0.5, 0.5, 0], ["In", "1g", 0.5, 0, 0.5], ["S", "2m", 0.248, 0, 0.7462], ["S", "2n", 0.2558, 0.5, 0.2636]], "relaxed_in": "r²SCAN", "starting_structure": "a calculated one from the Alexandria database"}, "ground_state": {"method": "r²SCAN", "program": "dft", "energy_above_hull_meV_per_atom": 43, "magnetic_order": "none"}, "run_times": {"this_property": ["r²SCAN single point with band energies, 2 runs (8 atoms, 54 k-points): 5 s (bands at 1 k-point) and 17 s (bands at 100 k-points) on 4 vCPUs (Intel Xeon).", "r²SCAN single point with band energies, 4 runs (8 atoms, 54 k-points): from 6 s (bands at 298 k-points) to 11 s (bands at 320 k-points) on 16 vCPUs (Intel Xeon), summing to 34 s.", "BoltzTraP2, band interpolation and Boltzmann transport (8 atoms, 6 bands, 619 irreducible k-points): 7 s on 4 vCPUs (AMD EPYC).", "Together these used 11 vCPU-minutes."]}}